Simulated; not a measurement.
{"formula": "CsH2ClF8", "space_group": "P-1", "property": "band gap", "method": {"name": "HSE06, without phonons or spin–orbit coupling, but for the values that name the coupling", "program": "dft", "known_error": "In our tests on 150 semiconductors to which it gave 1 to 4 eV, HSE06 missed the measured gap by 0.3 eV on average, and was up to about 1 eV too narrow in ionic ones."}, "notes": ["Coordinates of k are in the reciprocal axes of the conventional cell."], "caution": "The crystal's structure or ground state is in some doubt; see the notes after the results.", "structure": {"cell": {"a": 5.27, "b": 5.391, "c": 6.892, "alpha": 80.43, "beta": 82.34, "gamma": 84.63}, "sites": [["Cs", "1a", 0, 0, 0], ["H", "2i", 0.3914, 0.1839, 0.3072], ["Cl", "1g", 0, 0.5, 0.5], ["F", "2i", 0.0727, 0.5545, 0.7349], ["F", "2i", 0.2585, 0.6748, 0.3779], ["F", "2i", 0.2139, 0.2093, 0.521], ["F", "2i", 0.4621, 0.165, 0.1769]], "relaxed_in": "r²SCAN", "starting_structure": "a calculated one from the Alexandria database"}, "values": {"band_gap_eV": 3.98, "gap_type": "direct", "valence_top_at": "zone-boundary point k = (0.5, 0, 0.5)", "conduction_bottom_at": "zone-boundary point k = (0.5, 0, 0.5)", "least_direct_gap_eV": 3.98, "band_gap_with_spin_orbit_eV": 3.97}, "ground_state": {"method": "r²SCAN", "program": "dft", "energy_above_hull_meV_per_atom": 46, "band_gap_eV": 3.09, "magnetic_order": "none"}, "notes_on_the_results": {"notes": ["The gap with spin–orbit coupling is HSE06's, less the 0.01 eV that the coupling takes from the gap in r²SCAN on this structure.", "The remaining notes are on the crystal's structure and ground state.", "The crystal's relaxation moved far from the starting structure."]}, "run_times": {"this_property": ["HSE06 single point with band energies (12 atoms, 32 k-points, bands at 4 k-points): 12 s on 16 vCPUs (Intel Xeon).", "r²SCAN+SOC single point with band energies (12 atoms, 60 k-points, with a search for the band edges over many further k-points): 26 s on 16 vCPUs (Intel Xeon).", "Together these used 10 vCPU-minutes.", "Of these, the runs added for a study of the band edges with spin–orbit coupling (methods run: r²SCAN+SOC) used 6.9 vCPU-minutes.", "A calculation may also rest on runs that weren't added for it."]}}